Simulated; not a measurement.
{"formula": "CaAlTaO5", "space_group": "C2/c", "property": "point defect", "of": {"defect": "interstitial H"}, "method": {"name": "HSE06 supercell at one k-point, with the atoms held where r²SCAN left them after a search in PBEsol, and corrected for its size", "program": "VASP 6.6.1, with our DFT code for the band gap and the permittivities, and pydefect 0.10.1 for the correction", "known_error": "Hydrogen's levels were 0.09 eV from measured ones on average in eight semiconductors, though in wide gaps it came out deep where a shallow state is also seen."}, "notes": ["Charges from +1 to −1 were calculated, in a supercell of 80 atoms whose images lie 10.3 Å apart. There, at one mean-value k-point, away from Γ, VASP relaxed eleven defect structures with PBEsol, and then, with r²SCAN, the best at each charge that the defect held. A relaxation stops, often at its first step in the second functional, once it is predicted to gain under 4 meV more in the first or 8 meV in the second, and that gain is counted. One that runs out of steps may have up to 50 meV left. The size correction (after Kumagai and Oba) uses a static permittivity of 12 to 55 by axis.", "Only its likeliest places were calculated, so a lower one may have been missed. Only the nearest neighbours are listed, so longer bonds may be left out.", "In such a compound of Ta, HSE06's gap may be too wide as well as too narrow, and the levels' depths err with it.", "The remaining notes are on the crystal's structure and ground state.", "In a wide-gap oxide of Ti, V, Nb, Ta, Mo or W, the gap in r²SCAN is typically 0 to 15% below the measured edge of absorption, by our tests."], "values": {"host_band_gap_eV": 5.54, "stable_charges": [1, -1], "transition_levels": [{"charges": "+1/-1", "above_valence_band_eV": 4.49, "below_conduction_band_eV": 1.06}]}, "structure": {"cell": {"a": 6.719, "b": 8.939, "c": 7.368, "beta": 114.4}, "sites": [["Ca", "4e", 0, 0.3325, 0.25], ["Al", "4e", 0, 0.6835, 0.25], ["Ta", "4a", 0, 0, 0], ["O", "4e", 0, 0.0744, 0.25], ["O", "8f", 0.1037, 0.2038, 0.6128], ["O", "8f", 0.1913, 0.4419, 0.9127]], "relaxed_in": "r²SCAN", "starting_structure": "a calculated one from the Materials Project"}, "ground_state": {"method": "r²SCAN", "program": "our DFT code", "energy_above_hull_meV_per_atom": 7, "magnetic_order": "none"}, "notes_on_the_results": {"notes": ["VASP then ran HSE06 on four of the defect's structures and on the perfect cell, with the atoms held. Those are the states that were stable in r²SCAN or might become so, and the hybrid hasn't tested any other charge. The valence-band top is the perfect cell's highest level, moved by r²SCAN's step from its k-point to the true top, and the gap of 5.5 eV is HSE06's by our DFT code. These values leave out spin–orbit coupling, which narrows the ground state's gap by 0.05 eV.", "As the Fermi level rises through the gap, the defect's charge goes from +1 to −1. (+1/−1) lies 4.49 eV above the valence-band top and 1.06 eV below the conduction-band bottom. It takes more than one electron at once (negative U), and there the charge 0 lies 0.71 eV higher.", "Counting from the valence-band top, the study from r²SCAN's energies, in the same gap, has (+1/−1) at 4.39 eV.", "At a charge of +1, it has 1 O at 0.98 Å. At a charge of −1, it has 1 Ta at 1.83 Å, 2 O at 2.16 Å, 1 Ca at 2.19 Å and 1 Al at 2.21 Å, and one O atom has moved 0.8 Å away from it."]}, "run_times": {"this_property": ["Our DFT code, r²SCAN single point (16 atoms, 48 k-points): 11 s on 4 vCPUs (Intel Xeon Platinum 8488C).", "Our DFT code, HSE06 single point with band energies (16 atoms, 30 k-points, bands at 2 k-points): 37 s on 16 vCPUs (AMD EPYC).", "Our DFT code, r²SCAN single point with band energies (16 atoms, 96 k-points, bands at 4 k-points): 16 s on 4 vCPUs (AMD EPYC).", "Our DFT code, r²SCAN DFPT Γ-point phonons, permittivity and Born charges with their ground state (16 atoms, 48 k-points, further k-points of its own for the field's response): 32 s on 16 vCPUs (AMD EPYC).", "pydefect, finite-size charge corrections, 17 runs: 2 to 4 s each on 4 vCPUs (AMD EPYC), summing to 49 s.", "Its runs, timed or not, include those on the perfect crystal, and the semilocal search for the defect's structures."]}}